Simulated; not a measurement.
{"formula": "C21H15FO", "space_group": "C2", "property": "effective masses", "method": {"name": "r²SCAN+rVV10 without spin–orbit coupling or phonons, as the bare bands' conductivity masses, averaged over each edge's carriers at 300 K", "program": "The DFT code and BoltzTraP2 26.3.1"}, "notes": ["A carrier's mass is the harmonic mean over directions.", "The distance to the next band is the least at one k-point, among the states within 0.1 eV of the edge.", "A density-of-states mass gives the effective density of states at 300 K, and can lie under the conductivity mass where a band isn't parabolic.", "Values are capped at 50 mₑ. A heavier mass is only rough, and the interpolation's noise can make it far too light.", "Coordinates of k are in the reciprocal axes of the conventional cell.", "The remaining notes are on the crystal's structure and ground state.", "In a crystal of molecules, the gap in r²SCAN+rVV10 was typically 35 to 45% narrower than by G₀W₀ in our tests."], "caution": "Some of these results are doubtful; see the notes after them.", "structure": {"cell": {"a": 27.5, "b": 5.202, "c": 10.883, "beta": 109.72}, "sites": [["C", "4c", 0.0427, -0.0208, 0.2211], ["C", "4c", 0.0505, 0.3936, 0.6639], ["C", "4c", 0.0505, 0.4843, 0.784], ["C", "4c", 0.0569, 0.8938, 0.35], ["C", "4c", 0.0766, 0.1302, 0.1834], ["C", "4c", 0.0789, 0.7033, 0.8376], ["C", "4c", 0.0781, 0.5223, 0.5969], ["C", "4c", 0.1055, 0.9585, 0.4365], ["C", "4c", 0.1067, 0.8316, 0.7714], ["C", "4c", 0.1065, 0.744, 0.6494], ["C", "4c", 0.1245, 0.2067, 0.2683], ["C", "4c", 0.1324, 0.8913, 0.5744], ["C", "4c", 0.1379, 0.1176, 0.3946], ["C", "4c", 0.1806, 1, 0.6153], ["C", "4c", 0.1862, 0.1704, 0.5072], ["C", "4c", 0.1875, 0.4095, 0.0406], ["C", "4c", 0.1927, 0.6249, 0.1196], ["C", "4c", 0.2241, 0.9709, 0.7361], ["C", "4c", 0.2264, 0.2253, 0.0729], ["C", "4c", 0.2301, 0.7547, 0.8172], ["C", "4c", 0.2361, 0.6549, 0.23], ["H", "4c", 0.0056, 0.9297, 0.1502], ["H", "4c", 0.0285, 0.3855, 0.8355], ["H", "4c", 0.03, 0.777, 0.3794], ["H", "4c", 0.0289, 0.2215, 0.6224], ["H", "4c", 0.0792, 0.7745, 0.9316], ["H", "4c", 0.078, 0.4495, 0.5034], ["H", "4c", 0.1283, 1.0038, 0.8124], ["H", "4c", 0.1498, 0.3275, 0.2355], ["H", "4c", 0.1534, 0.3857, 0.955], ["H", "4c", 0.1629, 0.7714, 0.0961], ["H", "4c", 0.1859, 0.3729, 0.5369], ["H", "4c", 0.2007, 0.6063, 0.7929], ["H", "4c", 0.2229, 0.0568, 0.0122], ["H", "4c", 0.2389, 0.8245, 0.2896], ["H", "4c", 0.2497, 0.2904, 0.4861], ["O", "4c", 0.232, 0.1251, 0.4773], ["F", "4c", 0.0623, 0.2081, 0.0574]], "relaxed_in": "r²SCAN+rVV10", "starting_structure": "a measured one from the Crystallography Open Database"}, "values": {"electron_mass_mₑ": 2.4, "electron_masses_by_direction_mₑ": {"at 18° from the normal to the bc plane": 1.6, "at 18° from c": 2.4, "along b": 5.4}, "electron_density_of_states_mass_mₑ": 2.2, "effective_density_of_conduction_states_at_300_K_per_cm3": 8.2e+19, "conduction_bottom_at": "zone-boundary point k = (0, 0, 0.5)", "distance_to_the_next_conduction_band_eV": 0.18, "hole_mass_mₑ": "over 50", "hole_masses_by_direction_mₑ": {"along b": 43, "at 33° from [101]": "over 50", "at 16° from [10−1]": "over 50"}, "hole_density_of_states_mass_mₑ": 18, "effective_density_of_valence_states_at_300_K_per_cm3": 1.9e+21, "valence_top_at": "near k = (0, 0.4, 0.5)", "distance_to_the_next_valence_band_eV": 0.0}, "ground_state": {"method": "r²SCAN+rVV10", "program": "dft", "energy_above_hull_meV_per_atom": 203, "magnetic_order": "none"}, "notes_on_the_results": {"notes": ["Holes, whose edge lies at a point near k = (0, 0.4, 0.5): 42.6 mₑ along b, 56 at 33° from [101] and 270 at 16° from [10−1], with a harmonic mean of 67. Their density-of-states mass, with all bands and valleys, is 17.8 mₑ. At the edge's own wavevector, the next band lies 0.03 eV lower. Among the states within 0.1 eV of the edge, that vertical distance falls to zero.", "The remaining notes are on the crystal's structure and ground state.", "Its volume ends 6% smaller than in the measured structure from which it began. The calculation leaves out thermal and zero-point expansion."], "on_the_method": {"known_error": "We have no test on crystals of molecules or on bands as narrow as its holes', whose masses depend strongly on the functional, and whose real carriers often hop as small polarons."}}, "run_times": {"this_property": ["r²SCAN+rVV10 single point with band energies, 6 runs (76 atoms, 15 k-points): from 16 s (bands at 1 k-point) to 4.5 min (bands at 320 k-points) on 16 vCPUs (Intel Xeon), summing to 13 min.", "BoltzTraP2, band interpolation and Boltzmann transport (76 atoms, 4 bands, 263 irreducible k-points): 4 s on 4 vCPUs (AMD EPYC).", "Together these used 3.6 vCPU-hours."]}}